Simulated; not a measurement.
{"formula": "Na3SmDy2S6", "space_group": "C2/m", "property": "effective masses", "method": {"name": "r²SCAN without spin–orbit coupling or phonons, as the bare bands' conductivity masses, averaged over each edge's carriers at 300 K", "program": "Our DFT code and BoltzTraP2 26.3.1", "known_error": "We have no test with 4f electrons in the core, and in our tests against HSE06 with spin–orbit coupling, r²SCAN's mean masses were 8% off for the electrons of 12 semiconductors and 13% off for the holes of nine, which were mostly too light."}, "notes": ["A carrier's mass is the harmonic mean over directions.", "The distance to the next band is the least at one k-point, among the states within 0.1 eV of the edge.", "Real 4f levels, which are left out, can lie within the gap, and then take the place of a band edge.", "Coordinates of k are in the reciprocal axes of the conventional cell.", "The remaining notes are on the crystal's structure and ground state.", "Sm and Dy are calculated as trivalent, with their 4f electrons held in the core, so those moments and levels are left out. Their PAW files are pslibrary's, regenerated with an added f projector that was set by agreement with VASP.", "Sm's empty 4f level may really lie below the conduction band, and narrow the gap.", "The gap in r²SCAN is usually too narrow, unless a real 4f level lies inside it."], "values": {"electron_mass_mₑ": 0.55, "electron_masses_by_direction_mₑ": {"along a": 0.49, "along b": 0.49, "normal to the ab plane": 0.71}, "electron_density_of_states_mass_mₑ": 1.4, "effective_density_of_conduction_states_at_300_K_per_cm3": 4e+19, "conduction_bottom_at": "zone-boundary point k = (0.5, 0.5, −0.5)", "distance_to_the_next_conduction_band_eV": 0.41, "hole_mass_mₑ": 1.1, "hole_masses_by_direction_mₑ": {"along b": 0.94, "along a": 0.96, "normal to the ab plane": 1.9}, "hole_density_of_states_mass_mₑ": 2.3, "effective_density_of_valence_states_at_300_K_per_cm3": 8.6e+19, "valence_top_at": "Γ", "distance_to_the_next_valence_band_eV": 0.0}, "structure": {"cell": {"a": 6.929, "b": 12.003, "c": 7.015, "beta": 109.23}, "sites": [["Na", "2a", 0, 0, 0], ["Na", "4g", 0, 0.3336, 0], ["Sm", "2d", 0, 0.5, 0.5], ["Dy", "4h", 0, 0.1668, 0.5], ["S", "4i", 0.2378, 0, 0.73], ["S", "8j", 0.2459, 0.3306, 0.7295]], "relaxed_in": "r²SCAN", "starting_structure": "a calculated one from the Alexandria database"}, "ground_state": {"method": "r²SCAN", "program": "our DFT code", "energy_above_hull_meV_per_atom": 1, "magnetic_order_without_4f_moments": "none"}, "notes_on_the_results": {"notes": ["Two bands meet at the valence top, to within 5 meV."]}, "run_times": {"this_property": ["Our DFT code, r²SCAN single point with band energies, 6 runs (12 atoms, 36 k-points): from 8 s (bands at 64 k-points) to 24 s (bands at 320 k-points) on 16 vCPUs (Intel Xeon), summing to 89 s.", "BoltzTraP2, band interpolation and Boltzmann transport (12 atoms, 6 bands, 703 irreducible k-points): 29 s on 4 vCPUs (AMD EPYC).", "Together these used 26 vCPU-minutes."]}}